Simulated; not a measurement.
{"formula": "Tl3MnBr5", "space_group": "I4/mcm", "property": "effective masses", "method": {"name": "r²SCAN+U+rVV10 without spin–orbit coupling or phonons, as the bare bands' conductivity masses, averaged over each edge's carriers at 300 K", "program": "The DFT code and BoltzTraP2 26.3.1", "known_error": "We have no test on magnets, whose masses depend strongly on the functional and the U."}, "notes": ["A carrier's mass is the harmonic mean over directions.", "The distance to the next band is the least at one k-point, among the states within 0.1 eV of the edge.", "Spin–orbit coupling on its heavy atoms can change the masses markedly.", "Spin–orbit coupling splits a degenerate valence top, and can make the holes' density-of-states mass lighter.", "The moments are held in their order, which a real crystal may have lost at 300 K. Another order, even of nearly the same energy, can halve or double a heavy mass.", "Values are capped at 50 mₑ. A heavier mass is only rough, and the interpolation's noise can make it far too light.", "These masses can depend strongly on the U, and with the same U two codes differed by a quarter in one of our tests. Real carriers in such a crystal may hop as small polarons, which are left out.", "Coordinates of k are in the reciprocal axes of the conventional cell.", "The remaining notes are on the crystal's structure and ground state.", "In our tests on five chlorides and bromides, the gap in r²SCAN with a U was up to 1.5 eV too narrow.", "With spin–orbit coupling a gap in r²SCAN+U+rVV10 is usually too narrow, so it needn't be nearer the real one than the gap without.", "r²SCAN+U+rVV10 can choose the wrong magnetic order, or give one to a crystal that really has none."], "structure": {"cell": {"a": 8.466, "c": 15.711}, "sites": [["Tl", "4a", 0, 0, 0.25], ["Tl", "8h", 0.149, 0.649, 0], ["Mn", "4b", 0, 0.5, 0.25], ["Br", "4c", 0, 0, 0], ["Br", "16l", 0.1637, 0.6637, 0.349]], "relaxed_in": "r²SCAN+U+rVV10 (U = 1.7 eV on Mn)", "starting_structure": "a calculated one from the Alexandria database"}, "values": {"electron_mass_mₑ": 1.3, "electron_masses_by_direction_mₑ": {"in the ab plane": 0.93, "along c": 4.4}, "electron_density_of_states_mass_mₑ": 1.8, "effective_density_of_conduction_states_at_300_K_per_cm3": 6.2e+19, "conduction_bottom_at": "near k = (0, 0, 0.67)", "distance_to_the_next_conduction_band_of_its_spin_eV": 0.4, "hole_mass_mₑ": 1.1, "hole_masses_by_direction_mₑ": {"in the ab plane": 0.77, "along c": "over 50"}, "hole_density_of_states_mass_mₑ": 4.0, "effective_density_of_valence_states_at_300_K_per_cm3": 2e+20, "valence_top_at": "Γ", "distance_to_the_next_valence_band_of_its_spin_eV": 0.0}, "ground_state": {"method": "r²SCAN+U+rVV10", "program": "dft", "energy_above_hull_meV_per_atom": 26, "magnetic_order": "antiferromagnetic"}, "notes_on_the_results": {"notes": ["The valence band comes within 0.02 eV of its top at a point near k = (0, 0, 0.67) too.", "Holes, whose edge lies at Γ: 0.77 mₑ in the ab plane and 60 along c, with a harmonic mean of 1.15. Their band comes within 0.02 eV of that edge at a point near k = (0, 0, 0.67), where the gap counts as direct. Their density-of-states mass, with all bands and valleys, is 4.04 mₑ. Two bands of one spin meet at the edge, to within 5 meV."]}, "run_times": {"this_property": ["r²SCAN+U+rVV10 single point with band energies, 7 runs (18 atoms, 75 k-points, spin-polarised): from 17 s (bands at 2 k-points) to 2.6 min (bands at 320 k-points) on 16 vCPUs (Intel Xeon), summing to 11 min.", "BoltzTraP2, band interpolation and Boltzmann transport (18 atoms, 10 bands, 454 irreducible k-points): 8 s on 4 vCPUs (Intel Xeon).", "Together these used 2.8 vCPU-hours."]}}